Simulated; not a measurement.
{"formula": "Cu5RhBr12", "space_group": "C2/m", "property": "relaxed structure and formation energy", "method": {"name": "r²SCAN+U+rVV10 (U = 3 eV on Cu)", "program": "dft", "known_error": "On oxides, oxysalts and halides of mono- and divalent Cu in our tests, each left out of the fit of its elements' energies, it missed measured formation enthalpies by 0.02 eV per atom on average. Its competing phases and elements may have used any of our builds. Put on one zero, their energies agreed within 0.13 meV per atom in nine of ten, but about one magnetic run in fifty ended in another state."}, "notes": ["The hull is built from a list of measured and predicted phases of these elements, in the same method. Most of those were relaxed by a learned potential and then loosely by DFT, which in a few left the potential's cell as it was.", "The energies of the metals with a U, and of O₂, F₂ and Cl₂, each have a shift that is fitted to measured formation enthalpies.", "A label such as Cu1 counts that element's sites, in the structure's order.", "The formation energy is relative to Cu's fitted energy, fcc Rh and solid Br₂.", "Our list of phases has no other structure of this formula, so none was compared.", "r²SCAN+U+rVV10 can choose the wrong magnetic order, or give one to a crystal that really has none."], "caution": "Some of these results are doubtful; see the notes after them.", "values": {"formation_energy_eV_per_atom": -0.468, "energy_above_hull_meV_per_atom": 15, "band_gap_eV": 0.0, "states_at_fermi_level_per_eV_per_atom": 0.21, "unenhanced_sommerfeld_coefficient_mJ_per_K2_per_mol_of_atoms": 0.49, "density_g_per_cm3": 5.23, "volume_Å3_per_atom": 24.34, "magnetic_order": "ferromagnetic", "kind_of_order_is_decided_in_this_method": false, "net_moment_μB_per_formula_unit": 4.0, "dimensions_of_bonding": 2, "is_polar": false, "nearest_neighbours_Å": {"Cu–Br": 2.44, "Rh–Br": 2.48}, "neighbours": {"Cu1, Cu2 and Cu3": "6 Br (4 at 2.44 to 2.54 and 2 at 2.87 to 2.97 Å) [CuBr₆ octahedron, uneven bonds, angles 80 to 98°]", "Rh": "6 Br (4 at 2.48 and 2 at 2.50 Å) [RhBr₆ octahedron]", "Br1": "1 Rh at 2.50 Å and 2 Cu at 2.54 Å", "Br2 and Br4": "3 Cu (2 at 2.44 to 2.45 and 1 at 2.96 to 2.97 Å, the nearest two 93° apart)", "Br3": "1 Rh at 2.48 Å and 2 Cu at 2.49 and 2.87 Å"}, "shortest_distances_of_other_pairs_Å": {"Cu–Rh": 3.52, "Cu–Cu": 3.56}, "lowest_mixture_of_other_formulas": [{"formula": "CuBr2", "space_group": "C2/m", "share_of_atoms": 0.583, "formation_energy_eV_per_atom": -0.451, "structure_is_from": "the Materials Project"}, {"formula": "RhBr3", "space_group": "C2/m", "share_of_atoms": 0.222, "formation_energy_eV_per_atom": -0.563, "structure_is_from": "the Materials Project"}, {"formula": "Cu3Br4", "space_group": "P-43m", "share_of_atoms": 0.194, "formation_energy_eV_per_atom": -0.489, "structure_is_from": "OQMD"}], "energy_above_that_mixture_meV_per_atom": 15}, "structure": {"cell": {"a": 6.77, "b": 10.673, "c": 12.433, "beta": 102.7}, "sites": [["Cu", "2a", 0, 0, 0], ["Cu", "4g", 0, 0.3331, 0], ["Cu", "4h", 0, 0.1698, 0.5], ["Rh", "2d", 0, 0.5, 0.5], ["Br", "4i", 0.1403, 0, 0.3943], ["Br", "4i", 0.3309, 0, 0.8793], ["Br", "8j", 0.0879, 0.3356, 0.3777], ["Br", "8j", 0.1672, 0.1667, 0.1213]], "relaxed_in": "r²SCAN+U+rVV10 (U = 3 eV on Cu)", "before_relaxation": {"source": "a calculated one from the Alexandria database", "space_group": "C2/m", "cell": {"a": 7.542, "b": 10.639, "c": 13.358, "beta": 92.26}, "sites": [["Cu", "2a", 0, 0, 0], ["Cu", "4g", 0, 0.333, 0], ["Cu", "4h", 0, 0.1721, 0.5], ["Rh", "2d", 0, 0.5, 0.5], ["Br", "4i", 0.1842, 0, 0.4289], ["Br", "4i", 0.3918, 0, 0.8888], ["Br", "8j", 0.0809, 0.3303, 0.3796], ["Br", "8j", 0.1098, 0.1664, 0.1113]]}}, "notes_on_the_results": {"notes": ["DFT reaches this structure both by itself and after a learned potential has taken the relaxation's first steps. No distortion of lower symmetry was looked for, except any that an order of spins or orbitals brings, so the crystal may be unstable against one.", "The states at the Fermi level are averaged over about 0.1 eV. Its bands overlap so little that this average may be what gives it most of them, so they and the Sommerfeld coefficient are only rough.", "The crystal's relaxation moved far from the starting structure.", "Through their 6 Br, Cu1 and Cu2 each share edges with 6 Cu. Through its 6 Br, Cu3 shares edges with 3 Cu and 3 Rh. Through its 6 Br, Rh shares edges with 6 Cu.", "The strongest bonds, judged by their lengths, form layers, and the shortest contact between those is Br–Br at 3.78 Å.", "The magnetic order is undecided, since the lowest states are too close to rank with confidence.", "Occupations of the d shells' natural orbitals, out of 1 for each spin, with U = 3 eV on Cu: Cu1, majority 1.00 × 5 and minority 1.00 × 3, 0.99, 0.57; Cu2, majority 1.00 × 4, 0.99 and minority 1.00 × 3, 0.99, 0.57; Cu3, majority 1.00 × 5 and minority 1.00 × 3, 0.99, 0.75.", "The electrons with a U may settle in several states, and this is the lowest that a search found in this cell.", "Any gap is under 0.05 eV, as the valence and conduction bands touch or nearly do. They are at most 0.01 eV apart.", "The crystal comes out as a metal with its U, which suits insulators: a U favours moments, and an order of charges or orbitals that would open a gap can be missed."]}, "run_times": {"relaxation_and_ground_state": ["The learned potential PET-MAD, first guess at the structure, which DFT may not use (18 atoms): 9 s on 4 vCPUs (AMD EPYC).", "r²SCAN+U+rVV10 single point, 31 runs: from 9 s (18 atoms, 24 k-points, spin-polarised) to 3.0 min (72 atoms, 20 k-points, spin-polarised, light settings) on 16 vCPUs (Intel Xeon), summing to 13 min.", "r²SCAN+U+rVV10 single point, 2 runs (18 atoms, 12 k-points, spin-polarised, light settings): 18 to 26 s each on 4 vCPUs (Intel Xeon).", "r²SCAN+U+rVV10 search for the lowest filling of the orbitals, 3 runs (18 atoms, 9 k-points, spin-polarised, light settings): 54 to 98 s each on 4 vCPUs (Intel Xeon), summing to 3.5 min.", "r²SCAN+U+rVV10 relaxation, 9 runs (spin-polarised): from 21 s (18 atoms, 45 k-points, 2 steps) to 17 min (72 atoms, 64 k-points, 8 steps) on 16 vCPUs (Intel Xeon), summing to 27 min.", "r²SCAN+U+rVV10 single point with band energies, 4 runs (18 atoms, 256 k-points, spin-polarised): from 49 s (bands at 16 k-points) to 98 s (bands at 161 k-points) on 16 vCPUs (Intel Xeon), summing to 4.7 min.", "Together these used 12 vCPU-hours."]}}